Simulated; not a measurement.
{"formula": "Y2CoP", "space_group": "Amm2", "property": "electric field gradients and quadrupole couplings", "method": {"name": "r²SCAN", "program": "dft", "known_error": "In our tests on 74 crystals, none a known magnet or with a U, 83 quadrupole couplings lay typically 10% from the measured ones, but small ones can be far off, and in four salts with nearly degenerate d orbitals Fe's Mössbauer splittings were mostly 1.6 to 3 times too large."}, "notes": ["The gradients are for atoms at rest. Vzz is the tensor's principal value of largest size. A coupling is the size of eQVzz/h, for the isotope's tabulated quadrupole moment Q (Stone, IAEA, INDC(NDS)-0833, 2021). A site's number counts its element's sites in the structure's order.", "The gradients are those of the magnetic state, whose order, uneven filling of the orbitals or slight distortion can give a site a gradient or an asymmetry that the structure's symmetry forbids. Where it makes a site's atoms differ, the largest is given. An NQR line leaves out the hyperfine field of that order, which would split it.", "The remaining notes are on the crystal's structure and ground state.", "r²SCAN puts the magnetic metals Cr, Fe and Co too low in energy beside many of their compounds, so one that has been made can seem unstable, most of all where that element is among its competing phases.", "r²SCAN can give a metal moments that are too large, or that the real one lacks, and can choose the wrong order."], "caution": "Some of these results are doubtful; see the notes after them.", "structure": {"cell": {"a": 3.985, "b": 3.898, "c": 10.584}, "sites": [["Y", "2a", 0, 0, 0], ["Y", "2b", 0.5, 0, 0.2785], ["Co", "2a", 0, 0, 0.7111], ["P", "2b", 0.5, 0, 0.5698]], "relaxed_in": "r²SCAN", "starting_structure": "a calculated one from the Alexandria database"}, "values": {"sites": {"Y1": {"Vzz_1e21_V_per_m2": -4.02, "asymmetry": 0.05}, "Y2": {"Vzz_1e21_V_per_m2": 4.67, "asymmetry": 0.41}, "Co": {"Vzz_1e21_V_per_m2": 3.09, "asymmetry": 0.86, "Vzz_axis": "along b", "isotope": "59Co", "quadrupole_coupling_size_MHz": 31.4, "highest_NQR_line_MHz": 6.19}, "P": {"Vzz_1e21_V_per_m2": -2.44, "asymmetry": 0.09}}}, "ground_state": {"method": "r²SCAN", "program": "dft", "energy_above_hull_meV_per_atom": 77, "magnetic_order": "antiferromagnetic"}, "notes_on_the_results": {"notes": ["By Löwdin's projections, Co's d orbitals hold 7.82 electrons, and dxy + dx²−y² − (dxz + dyz)/2 − dz² is −0.04, with z along the axis of Vzz. These counts move charge from anions to cations, so they compare only between sites with like neighbours, and to about 0.03 electron. A positive imbalance makes Vzz more positive, but uneven p orbitals, which aren't counted, often outweigh it.", "At Y1, Y2 and P, a coarser mesh of k-points may change the gradient by up to a quarter, or by 0.04 × 10²¹ V/m² where it is small.", "Where the asymmetry is near 1, Vzz's sign and axis say little."]}, "run_times": {"this_property": ["r²SCAN single point with electric field gradients, 2 runs (8 atoms, spin-polarised): 39 s (1,170 k-points) and 1.9 min (2,496 k-points) on 16 vCPUs (AMD EPYC).", "r²SCAN single point (8 atoms, 1,512 k-points, spin-polarised): 72 s on 16 vCPUs (AMD EPYC).", "Together these used 61 vCPU-minutes."]}}